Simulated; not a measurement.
{"formula": "Ba2MnTe3", "space_group": "Cmcm", "property": "electric field gradients and quadrupole couplings", "method": {"name": "r²SCAN+rVV10", "program": "dft", "known_error": "In our tests on 74 crystals, none a known magnet or with a U, 83 quadrupole couplings lay typically 10% from the measured ones, but small ones can be far off, and in four salts with nearly degenerate d orbitals Fe's Mössbauer splittings were mostly 1.6 to 3 times too large."}, "notes": ["The gradients are for atoms at rest. Vzz is the tensor's principal value of largest size. A coupling is the size of eQVzz/h, for the isotope's tabulated quadrupole moment Q (Stone, IAEA, INDC(NDS)-0833, 2021). A site's number counts its element's sites in the structure's order.", "Spin–orbit coupling is left out, which can move the gradients at and beside Te. In our tests it moved some heavy elements' by next to nothing, and Bi's in Bi₂Se₃ by over half.", "The gradients are those of the magnetic state, whose order, uneven filling of the orbitals or slight distortion can give a site a gradient or an asymmetry that the structure's symmetry forbids. Where it makes a site's atoms differ, the largest is given. An NQR line leaves out the hyperfine field of that order, which would split it.", "The remaining notes are on the crystal's structure and ground state.", "Without a U, the gap in r²SCAN+rVV10 of a compound with moments on an open d shell can be several times too narrow.", "With spin–orbit coupling a gap in r²SCAN+rVV10 is usually too narrow, so it needn't be nearer the real one than the gap without.", "r²SCAN+rVV10 can choose the wrong magnetic order, or give one to a crystal that really has none."], "caution": "Some of these results are doubtful; see the notes after them.", "values": {"sites": {"Ba1": {"Vzz_1e21_V_per_m2": -4.24, "asymmetry": 0.96, "isotope": "137Ba", "quadrupole_coupling_size_MHz": 24.2, "highest_NQR_line_MHz": 13.8}, "Ba2": {"Vzz_1e21_V_per_m2": -6.21, "asymmetry": 0.14, "isotope": "137Ba", "quadrupole_coupling_size_MHz": 35.4, "highest_NQR_line_MHz": 17.8}, "Mn": {"Vzz_1e21_V_per_m2": -2.59, "asymmetry": 0.47, "Vzz_axis": "along c", "isotope": "55Mn", "quadrupole_coupling_size_MHz": 20.7, "highest_NQR_line_MHz": 5.97}, "Te1": {"Vzz_1e21_V_per_m2": 15.9, "asymmetry": 0.8}, "Te2": {"Vzz_1e21_V_per_m2": 12.3, "asymmetry": 0.31}}}, "structure": {"cell": {"a": 4.697, "b": 14.818, "c": 13.189}, "sites": [["Ba", "4a", 0, 0, 0], ["Ba", "4c", 0, 0.2514, 0.25], ["Mn", "4c", 0, 0.5385, 0.25], ["Te", "4c", 0, 0.9327, 0.25], ["Te", "8f", 0, 0.3495, 0.5876]], "relaxed_in": "r²SCAN+rVV10", "starting_structure": "a calculated one from the Open Quantum Materials Database"}, "ground_state": {"method": "r²SCAN+rVV10", "program": "dft", "energy_above_hull_meV_per_atom": 57, "magnetic_order": "antiferromagnetic"}, "notes_on_the_results": {"notes": ["By Löwdin's projections, Mn's d orbitals hold 5.39 electrons, and dxy + dx²−y² − (dxz + dyz)/2 − dz² is −0.03, with z along the axis of Vzz. These counts move charge from anions to cations, so they compare only between sites with like neighbours, and to about 0.03 electron. A positive imbalance makes Vzz more positive, but uneven p orbitals, which aren't counted, often outweigh it.", "Where the asymmetry is near 1, Vzz's sign and axis say little.", "The remaining notes are on the crystal's structure and ground state.", "The crystal lies 57 meV per atom above another structure of this formula, a measured one (COD 7221357) in space group Pnma.", "The ground state's band edges weren't searched for again with spin–orbit coupling, so its gap with that may be too wide."]}, "run_times": {"this_property": ["r²SCAN+rVV10 single point with electric field gradients (24 atoms, 48 k-points, spin-polarised): 63 s on 16 vCPUs (AMD EPYC).", "r²SCAN+rVV10 single point (24 atoms, 48 k-points, spin-polarised): 70 s on 16 vCPUs (AMD EPYC).", "Together these used 35 vCPU-minutes."]}}